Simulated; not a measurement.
{"property": "adsorption energy", "adsorbate": "HNMe2", "adsorbate_name": "dimethylamine", "adsorbate_formula": "C2H7N", "surface": "bare CoSi₂(111), ending in a Si–Co–Si trilayer", "series": ["Adsorption of ammonia and the methylamines on bare CoSi₂(111), ending in a Si–Co–Si trilayer, changing the number of methyl groups", "Adsorption of the secondary amines on bare CoSi₂(111), ending in a Si–Co–Si trilayer, changing the alkyl groups", "Adsorption of HNMe2 on bare silicides and aluminides, changing the compound"], "definition": "The energy of the slab with one adsorbate, less those of the relaxed clean slab and the free adsorbate, so that a negative one means binding. It has no zero-point, thermal or spin–orbit term.", "method": "Plane-wave PAW DFT, with a dipole correction and Gaussian smearing of 0.2 eV, extrapolated to none. r²SCAN+rVV10 relaxed the slabs at a cutoff of 570 eV with a shifted 3×3 mesh. rev-vdW-DF2 and vdW-DF2 each relaxed the lowest structure and its references again, with no search of its own (so a looser form may be lower in it) and with the slab scaled to its own lattice, at 510 eV (570 for vdW-DF2). The free adsorbate is in a box, at Γ with 0.01 eV of smearing, relaxed from a conformer that the learned potential OrbMol chose. The DFT code's cutoffs are the middle of a smooth edge, and its single points have its search for lower electronic states. The slab's runs have no spin.", "slab": "The slab was cut from the bulk crystal, with 3 Si–Co–Si trilayers. The lowest is held at the bulk's places. Its cell has 54 Si and 27 Co, and one adsorbate on one side, which is 0.91 per nm².", "search": "The learned potential PET-MAD with D3 and another learned potential proposed poses from 240 starts and 48 further moves. DFT took a few steps in 6 trials, and went on to relax 3. The search was for the whole molecule, and didn't look for its reactions, whose products may lie much lower. Starts were put in contact, so a barrier may lie between the gas and a structure here.", "known_errors": "This sort of face wasn't checked against measurements. On others r²SCAN+rVV10 mostly bound small adsorbates too strongly, with mean errors of 23% for atoms, radicals and CO on bare metals, 31% for other molecules there and 41% on bare conducting compounds. Against the RPA on its own structures, on Cu, Ru, Mo and TiN, r²SCAN+rVV10 bound molecules more strongly by 0.42 eV on average (44%, in 38 cases), and atoms and radicals by 0.45 eV (12%, in 17). rev-vdW-DF2 did so by 21% and 13%. In 70 random cases, two searches that were at least as thorough as this one differed by over 0.05 eV in five (by up to 1.2 eV, or about 50%), and in a sixth only one of them found a minimum with the molecule whole. So a lower structure is missed in a few per cent or more. In 25 cases, 1.3 to 2 times the area moved the energy by 0.02 eV on average (1%), and 0.19 at most. On ten metallic faces two more held layers moved CO's and O's energies by 0.06 eV on average (2%), and by 0.13 at most.", "adsorption_energy_eV": {"r²SCAN+rVV10": -1.53, "rev-vdW-DF2": -1.32, "vdW-DF2": -0.84}, "agreement": "The 3 functionals agree on the sign. They span 0.69 eV, or 45% of r²SCAN+rVV10's value.", "log10_of_the_desorption_rate_per_s": {"about": "Only an estimate, which takes the binding energy for the barrier. Its prefactor of 1e16 per second is assumed, and could be off by two or three powers of ten. Each 0.1 eV of error in the energy is about another, and r²SCAN+rVV10 mostly binds too strongly, so the true rate is probably higher, and may lie outside the range. A reaction may come first.", "150 °C": {"r²SCAN+rVV10": -2, "range_over_the_functionals": [-2, 6]}, "300 °C": {"r²SCAN+rVV10": 3, "range_over_the_functionals": [3, 9]}}, "in_r²SCAN+rVV10": {"geometry": {"about": "A bond here is a distance within 0.4 Å of the sum of two covalent radii, or 0.3 Å with H.", "binding": "Its N is bonded to 1 Si of the surface.", "bonds_to_the_surface": {"adsorbate N (which had bonds to 2 C and 1 H) to surface Si": {"ang": [1.98], "bond_index_ICOBI": [0.52]}}, "height_of_its_lowest_N_over_the_outermost_Si_ang": 1.95, "its_most_changed_bonds_free_and_adsorbed_ang": {"C–N": [[1.452, 1.485], [1.452, 1.484]], "C–H": [[1.103, 1.091], [1.103, 1.091], [1.09, 1.086], [1.092, 1.088]], "N–H": [[1.012, 1.023]]}, "angles_free_and_adsorbed_deg": {"at its bonded N": [[109.4, 109.4, 112.1], [108.2, 108.9, 109.9]]}, "largest_move_in_the_slab_but_for_H_ang": {"Co": 0.1}, "shortest_distance_to_its_periodic_images_ang": 7.38}, "parts_of_the_energy_eV": {"straining_the_slab": 0.06, "straining_the_adsorbate": 0.07, "joining_the_two_in_those_shapes": -1.66}, "rVV10's_term_within_the_whole_eV": -0.32, "bader_charges_e": {"net_on_the_adsorbate's_atoms": -0.02, "at_its_closest_bonds_before_and_after": {"adsorbate N (which had bonds to 2 C and 1 H)": [-1.03, -1.27], "surface Si": [0.41, 0.83]}}, "dipole_of_the_free_adsorbate_debye": 0.97, "work_function_clean_and_covered_eV": [5.33, 4.04], "other_relaxed_structures": [{"binding": "Its N is bonded to 1 Co of the surface.", "closest_bonds": ["adsorbate N (which had bonds to 2 C and 1 H) to surface Co, 2.12 Å"], "energy_from_the_same_zero_eV": -0.97}], "structure": {"about": "In Å, from the slab's nearest atom, with z along the outward normal.", "cell_ang": [[11.259, 0.0, 0.0], [-5.629, 9.75, 0.0], [0.0, 0.0, 29.0]], "adsorbate": ["C 1.26 0.03 2.65", "N -0.05 0.21 1.96", "C -1.08 -0.62 2.62", "H 1.96 0.78 2.28", "H 1.12 0.13 3.72", "H 1.63 -0.96 2.41", "H -0.33 1.19 2.05", "H -2.03 -0.50 2.10", "H -1.18 -0.32 3.66", "H -0.77 -1.66 2.56"], "nearest_atoms_of_the_slab": ["Si 0.00 0.00 0.00", "Si -3.77 0.01 -0.02", "Co 1.88 1.08 -0.73", "Si 3.76 0.00 -0.04", "Co -1.89 1.08 -0.71", "Si -1.88 -3.25 0.01", "Si -1.89 3.24 0.01", "Si 1.86 -3.25 0.03", "Co 0.00 -2.17 -0.67", "Si 1.88 3.24 0.00", "Si -1.89 -1.10 -1.40", "Si -0.01 2.17 -1.40", "Co -3.76 -2.17 -0.61", "Si 1.89 -1.10 -1.40", "Co 3.75 -2.18 -0.61"]}}, "as_the_other_functionals_relaxed_it": {"rev-vdW-DF2": {"lattice_longer_by_percent": 0.8, "bond_from_its_N_to_Si_ang": 2.01}, "vdW-DF2": {"lattice_longer_by_percent": 3.1, "bond_from_its_N_to_Si_ang": 2.12}}, "orbital_levels_from_the_vacuum_eV": {"about": "An empty level within 1.2 eV of the vacuum is left out.", "r²SCAN+rVV10": {"free_adsorbate": {"highest_filled": -5.28}}}, "runs_below": "They are those on the slab with its adsorbate, and any that ran out of memory. The references' had like inputs, and are left out with their warnings. The first steps were stopped after six on purpose, which the DFT code can call a failure.", "run_times": ["relaxations with a learned potential, and not DFT (91 atoms): 22 s on one shared H100.", "search for poses with the learned potential PET-MAD-S 1.6.0 and D3 (91 atoms): 1,700 s on 16 vCPUs (Intel Xeon).", "r²SCAN+rVV10 first steps from several poses in the DFT code, 2 runs (91 atoms): 557 to 1,676 s each on 8 vCPUs (AMD EPYC, Intel Xeon).", "r²SCAN+rVV10 relaxation, 2 runs (91 atoms): 244 to 840 s each on 8 vCPUs (AMD EPYC).", "r²SCAN+rVV10 single point, 2 runs (91 atoms): 271 to 549 s each on 8 vCPUs (AMD EPYC).", "rev-vdW-DF2 relaxation (91 atoms): 616 s on 8 vCPUs (Intel Xeon).", "rev-vdW-DF2 single point (91 atoms): 52 s on 8 vCPUs (AMD EPYC).", "vdW-DF2 relaxation (91 atoms): 875 s on 8 vCPUs (AMD EPYC).", "vdW-DF2 single point (91 atoms): 139 s on 8 vCPUs (AMD EPYC)."]}